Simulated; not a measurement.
{"material": "amorphous Ti₅₀Ta₃₀Zr₂₀ oxide", "nominal_atomic_percent": {"O": 68.25, "Ta": 9.52, "Ti": 15.87, "Zr": 6.35}, "how_its_cells_were_made": "The learned potential PET-MAD-S 1.6 cooled 6 melts of about 101 atoms (starting temperature 3600 to 4300 K) at 79 to 94 K/ps, with its pressure corrected to DFT's, to 45% of their starting temperature, and then to 300 K in a few ps. VASP, in r²SCAN+rVV10 without spin, then relaxed each glass's atoms and volume at 0 K. Springs kept the hot anions from pairing. So fast a quench leaves more disorder than a real glass has, and the composition may really crystallise or unmix.", "cell": "Number 2 of 6. One cell's values scatter about the glass's.", "atoms_in_the_cell": {"O": 71, "Ta": 10, "Ti": 16, "Zr": 7}, "structure": {"method": "A learned potential's quench, last relaxed in r²SCAN+rVV10 by our DFT code.", "cubic_cell_side_angstrom": 10.779, "positions_angstrom": {"O": [[5.15, 2.18, 7.5], [2.05, 3.34, 3.02], [7.95, 10.43, 1.4], [5.45, 3.98, 9.75], [10.07, 4.5, 6.38], [8.02, 0.6, 4.1], [5.71, 0.72, 2.55], [6.76, 6.28, 9.04], [4.27, 4.44, 4.3], [10.73, 2.99, 8.8], [9.93, 5.8, 8.77], [8.97, 3.08, 4.2], [0.33, 0.85, 3.46], [3.35, 8.46, 3.14], [3.94, 7.85, 0.21], [2.13, 6.15, 5.26], [4.76, 5.46, 6.6], [5.72, 8.52, 8.05], [6.42, 9.43, 10.56], [8.2, 8.59, 5.98], [2.8, 6.12, 2.6], [9.34, 5.51, 0.7], [4.05, 10.48, 1.02], [9.82, 9.75, 4.54], [5.88, 7.57, 5.7], [9.44, 0.66, 6.97], [4.18, 0.92, 9.72], [5.68, 8.81, 2.4], [4.67, 10.19, 4.88], [8.62, 7.73, 8.33], [8.02, 3.09, 7.46], [8.75, 1.87, 10.11], [1.72, 4.98, 10.35], [0.89, 1.28, 10.4], [5.93, 2.16, 4.84], [8.53, 8.54, 2.8], [5.46, 6.43, 3.43], [4.36, 5.34, 1.03], [1.7, 0.55, 7.88], [2.1, 4.47, 7.02], [3.87, 6.12, 8.94], [3.13, 2.75, 0.74], [0.08, 3.41, 1.08], [1.75, 9.99, 5.52], [9.35, 10.18, 9.63], [8.82, 6.33, 3.81], [0.01, 4.77, 3.99], [8.19, 4.25, 9.7], [5.11, 2.98, 2.25], [3.04, 0.66, 3.26], [1.46, 6.89, 8.15], [2.67, 2.89, 8.85], [0.33, 7.62, 3.48], [8.64, 7.84, 0.22], [6.81, 0.55, 8.74], [0.29, 9.23, 7.88], [2.67, 8.94, 9.17], [10.53, 9.55, 1.63], [3.28, 1.55, 5.96], [0.83, 7.42, 0.58], [7.61, 3.75, 1.71], [6.56, 10.6, 6.34], [6.38, 1.7, 0.14], [6.99, 4.36, 4.3], [10.4, 7.15, 6.03], [6.28, 6.9, 0.86], [4.03, 10.36, 7.56], [9.18, 1.77, 2.03], [7.59, 5.8, 6.27], [0.94, 2.57, 5.2], [3.31, 8.06, 6.58]], "Ta": [[8.38, 10.54, 5.78], [8.97, 3.47, 0.57], [1.94, 0.86, 4.72], [4.54, 7.18, 1.98], [3.64, 4.17, 2.61], [3.08, 6.06, 7.09], [9.5, 10.57, 2.68], [7.78, 0.11, 10.27], [4.69, 1.5, 0.91], [1.6, 3.11, 10.4]], "Ti": [[3.42, 1.51, 8.06], [8.49, 6.31, 9.87], [2.09, 9.52, 7.44], [8.77, 4.83, 4.88], [5.77, 5.55, 4.99], [2.06, 7.28, 3.81], [4.49, 10.21, 2.99], [7.18, 8.54, 1.32], [5.26, 5.66, 10.13], [10.45, 7.48, 7.76], [7.09, 7.27, 7.34], [9.38, 7.9, 4.65], [9.45, 4.01, 8.09], [5.18, 1.09, 5.91], [0.96, 4.37, 5.55], [4.97, 8.97, 6.36]], "Zr": [[6.67, 2.59, 8.84], [2.22, 6.97, 10.11], [10.03, 7.33, 1.67], [10.62, 0.73, 8.82], [10.76, 2.85, 3.13], [4.54, 9.63, 9.62], [7.15, 2.41, 3.25]]}}, "density": {"method": "The volume that VASP's r²SCAN+rVV10 gave after the learned potential's quench.", "known_error": "It was 4% from the measured density (root mean square) in 45 oxide glasses and dense films.", "g_per_cm3": 5.77}, "thermal_conductivity": {"method": "Calculated by the harmonic theory of Allen and Feldman, in r²SCAN+rVV10 without spin, by our plane-wave PAW DFT code. That relaxed the cell's atoms again at its volume, to 0.003 eV/Å, and found its force constants by perturbation theory, at 500 eV and Γ. They were interpolated to 4×4×4 wavevectors, with the long-ranged forces of the Born charges. A mode's diffusivity sums its couplings to the others by the heat flux, and we gave that sum's delta function a Gaussian's standard deviation of 1.1 meV, which is four spacings of the lower half of the modes. The modes have Bose–Einstein statistics, and the structure is frozen at every temperature. Anharmonicity, the long free paths of sound waves, any electrons' heat and a film's interfaces are left out.", "known_error": "It usually reads low, and it failed its check on films. For about 55 bulk oxide glasses at room temperature, it gave a median 0.8 of the measured value, and 0.65 to 1.1 for eight in ten. About a quarter of those were measured as diffusivities, which we multiplied by our own heat capacities. For 19 oxide and nitride films the median was 0.8 too, but that range was 0.5 to 1.6, and it predicted the changes between one laboratory's films no better than assuming none. In–Zn and In–Ga–Zn oxides read 0.45 to 0.75, and no oxide of Hf or Zr could be checked. Other temperatures are nearly unchecked, and the cold values can be much lower still, as Si₃N₄'s was at 100 K.", "at_300_k_w_per_m_k": 0.902, "along_x_y_and_z_at_300_k_w_per_m_k": [0.942, 0.887, 0.878], "by_temperature_w_per_m_k": {"100 K": 0.417, "150 K": 0.598, "200 K": 0.732, "250 K": 0.831, "300 K": 0.902, "400 K": 0.993, "500 K": 1.04, "600 K": 1.08}}, "dielectric_response": {"method": "Perturbation theory in r²SCAN+rVV10 by our DFT code, on a shifted 2×2×2 mesh, with the ions' part from the harmonic modes at Γ. One soft mode can dominate that part in a cell.", "known_error": "These weren't themselves checked against measurements. In 356 oxide cells both constants were a median 2% above those of a method in VASP, whose static constant erred by about 25% against measured oxides. That one was 1.6 to 1.8 times too high for five of nine films with much La or Zr, and only 0.4 to 0.6 of the four highest measured constants, those of Nb₂O₅, SrTa₂O₆, LaLuO₃ and a bismuth borate.", "electronic_dielectric_constant": 5.05, "static_dielectric_constant": 25.7, "mean_born_charges_e": {"O": -2.56, "Ta": 6.02, "Ti": 5.14, "Zr": 5.6}}, "run_times": ["r²SCAN+rVV10 relaxation, perturbation theory with a field and Allen–Feldman sums in our DFT code (104 atoms): 572 s on 16 vCPUs (AMD EPYC)."]}